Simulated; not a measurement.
{"formula": "LaOF", "space_group": "P4/nmm", "property": "shifts of the vibrations at Γ with pressure", "method": {"name": "harmonic modes at Γ, from force constants by perturbation theory in r²SCAN, in cells with 2% less and more volume, with the shape and atoms relaxed", "program": "The DFT code, with our own scripts for the modes and their slopes", "known_error": "In our tests on 14 insulators without moments, half of 62 measured slopes, all under 10 cm⁻¹ per GPa, were met within 0.4, and nine in ten within 1.1."}, "notes": ["A Grüneisen parameter is −d ln ν/d ln V, and a slope is that times the frequency over the bulk modulus, both at zero pressure and 0 K.", "In our tests, two codes' Grüneisen parameters differed by up to 0.15 for lines above 170 cm⁻¹, and mostly by up to 0.4 for those from 90 to 150, and none under 90 was compared. For a line near 90 cm⁻¹ that pressure softens fast, they were −5.9 and −4.4.", "Polar modes are taken at their transverse frequencies.", "The remaining notes are on the crystal's structure and ground state.", "The gap in r²SCAN is typically 20 to 30% too narrow, by our tests."], "structure": {"origin_choice": 2, "cell": {"a": 4.076, "c": 5.827}, "sites": [["La", "2c", 0.25, 0.25, 0.2156], ["O", "2a", 0.75, 0.25, 0], ["F", "2b", 0.75, 0.25, 0.5]], "relaxed_in": "r²SCAN", "starting_structure": "a calculated one from the Materials Project"}, "values": {"highest_mode_slope_cm-1_per_GPa": 4.1, "highest_mode_gruneisen_parameter": 0.95, "least_gruneisen_parameter_of_modes_from_50_cm-1": 0.95, "modes": [{"frequency_cm-1": 124, "symmetry": "Eg", "allowed_in": "Raman", "gruneisen_parameter": 1.9, "slope_cm-1_per_GPa": 2.1, "kinetic_energy_and_motion": "La 100%"}, {"frequency_cm-1": 160, "symmetry": "Eu", "allowed_in": "infrared", "gruneisen_parameter": 4.2, "slope_cm-1_per_GPa": 5.9, "kinetic_energy_and_motion": "F 89%"}, {"frequency_cm-1": 163, "symmetry": "B1g", "allowed_in": "Raman", "gruneisen_parameter": 4.1, "slope_cm-1_per_GPa": 5.9, "kinetic_energy_and_motion": "F 68%, O 32%"}, {"frequency_cm-1": 223, "symmetry": "A1g", "allowed_in": "Raman", "gruneisen_parameter": 1.11, "slope_cm-1_per_GPa": 2.2, "kinetic_energy_and_motion": "La 100%"}, {"frequency_cm-1": 224, "symmetry": "A2u", "allowed_in": "infrared", "gruneisen_parameter": 3.05, "slope_cm-1_per_GPa": 6.0, "kinetic_energy_and_motion": "F 73%, La 18%"}, {"frequency_cm-1": 260, "symmetry": "Eg", "allowed_in": "Raman", "gruneisen_parameter": 1.78, "slope_cm-1_per_GPa": 4.0, "kinetic_energy_and_motion": "F 100%"}, {"frequency_cm-1": 285, "symmetry": "Eu", "allowed_in": "infrared", "gruneisen_parameter": 2.11, "slope_cm-1_per_GPa": 5.3, "kinetic_energy_and_motion": "O 90%; stretches La–O"}, {"frequency_cm-1": 350, "symmetry": "B1g", "allowed_in": "Raman", "gruneisen_parameter": 1.44, "slope_cm-1_per_GPa": 4.4, "kinetic_energy_and_motion": "O 68%, F 32%; stretches La–O"}, {"frequency_cm-1": 430, "symmetry": "Eg", "allowed_in": "Raman", "gruneisen_parameter": 1.21, "slope_cm-1_per_GPa": 4.5, "kinetic_energy_and_motion": "O 100%; stretches La–O"}, {"frequency_cm-1": 490, "symmetry": "A2u", "allowed_in": "infrared", "gruneisen_parameter": 0.95, "slope_cm-1_per_GPa": 4.1, "kinetic_energy_and_motion": "O 81%, F 16%; stretches La–O"}], "bulk_modulus_GPa": 114, "percent_change_of_axes_for_1_percent_of_volume": {"a": 0.32, "c": 0.37}}, "ground_state": {"method": "r²SCAN", "program": "dft", "energy_above_hull_meV_per_atom": 0, "magnetic_order": "none"}, "notes_on_the_results": {"notes": ["A separate calculation of its harmonic spectrum, by frozen waves, found no imaginary mode at its own wavevectors."]}, "run_times": {"this_property": ["r²SCAN relaxation in a fixed cell, 5 runs (6 atoms, 392 k-points): from 8 s to 11 s (both of those: 1 step) on 4 vCPUs (AMD EPYC), summing to 52 s.", "r²SCAN DFPT Γ-point phonons with their ground state, 3 runs (6 atoms, 96 k-points): 19 to 21 s each on 4 vCPUs (AMD EPYC), summing to 61 s.", "Together these used 7.5 vCPU-minutes."]}}